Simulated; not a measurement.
{"title": "A matched pair for the selective deposition of HfO₂: HfCp₂Me₂, with no inhibitor, on Cu(111) and on hydroxylated Si₃N₄", "precursor": "HfCp₂Me₂ [bis(cyclopentadienyl)dimethylhafnium]", "series": ["Selective deposition: each precursor, with no inhibitor, on two surfaces. The first is bare Cu(111), and the second is β-Si₃N₄(0001) with 6.0 OH and 6.0 NH per nm²", "Selective deposition: HfCp₂Me₂ [bis(cyclopentadienyl)dimethylhafnium], with no inhibitor, on two surfaces. The first is bare Cu(111), and the second is each member in turn"], "method": "Plane-wave PAW DFT, on periodic slabs. Learned potentials quenched any glass and proposed the poses and paths, and r²SCAN+rVV10 refined the lowest, so it gives the structures, bond lengths and charges. The other functionals' energies are single points on those structures, with hybrids only where the slab has a gap. A lower pose or path may exist, and only a few sorts of first reaction were searched.", "known_errors": "Such calculations failed our test of whether they predict a measured selectivity. A kinetic rule, which we fixed beforehand, turned their energies into a call of growth on one surface, on the other, or with no selectivity. It was right for 22 of 50 published cases (44%), where always saying “no selectivity” is right for 25. Of the 25 selective cases it got 6 and had 3 backwards, and it called 9 of the other 25 selective. Where all the functionals agreed it was right for 19 of 38. On 24 further cases it got 11, as does that same guess. This tests the slabs, the energies and that rule together, and says nothing of any one energy's accuracy. The simpler comparisons of rates that are given here weren't tested themselves, and neither they nor the methods' agreement should be read as a forecast of whether or where a film grows. Each surface is one small, ideal patch, which is taken to stay as it is. A rate is that of the most reactive site that was found, however scarce, so a face with few such sites can seem as reactive as one with many. Steps, grain boundaries, dirt, later reactions, the precursor's decomposition in the gas and the growth of nuclei are left out, so a ratio of first steps' rates isn't a film's selectivity. This method's transition states missed our check against measurements: r²SCAN+rVV10 put 18 of 19, mostly of small molecules on silicon and metals, lower against the gas than experiments do, and was off by 0.38 eV on average (76% of their mean size, or 3.7 decades in a rate at 250 °C), and rev-vdW-DF2 by 0.30 eV (59%). A second check judged r²SCAN+rVV10's mean errors by pass marks that we fixed beforehand. Its measurements are mostly of small molecules, and its desorptions mostly of weakly bound ones, near 200 K. The 55 free-energy barriers to desorption from metals were 22% off, mostly too high, which passes, but is no better than guessing one value for all (rev-vdW-DF2 was 30% off, mostly too low, and misses). Without Au and Ag r²SCAN+rVV10's error is 32%, which would miss. The 31 on bare oxides and graphite were 18% off, which passes (rev-vdW-DF2 was 29% off, and misses). The 20 prefactors of desorption were 1.5 decades off, mostly too high, which only just passes, but is no better than guessing one value for all. The 16 free-energy barriers to a first reaction on metals were 26% off, mostly too low, which misses (rev-vdW-DF2 was 26% off, mostly too low, and misses). The 14 free-energy barriers to a layer's decomposition on metals were 51% off, mostly too high, which misses, and is no better than guessing one value for all (rev-vdW-DF2 was 50% off, and misses). The worst was four times too high, in a perfect layer that left its fragments no free site, and 3 more layers gave no value. The 10 chances that a precursor reacts at a collision were 4.2 decades off, too high in 8, which misses, and is no better than guessing one value for all (rev-vdW-DF2 was 4.0 decades off, too high in 8, and misses). About half of those references are our estimates from the dose that saturates a face, whereas the calculation is for its best site. The 12 chances that H₂ or CH₄ reacts at a collision with a metal were 1.6 decades off, too high in 12, which passes (rev-vdW-DF2 was 1.0 decades off, too high in 10, and passes). The 43 full layers' densities were 27% off, which misses. On metals the outcome was right for 42 of 43 molecules that react on heating, and 18 of 27 that leave whole, which misses. Another 5 of its slowest cases hadn't ended. No rate was checked for a precursor of Mo, Ru or Hf, on a native oxide, or for any precursor on a layer. The hydroxylated Si₃N₄ slab isn't in its lowest form. The values here count from the slab as it was prepared, unless they say otherwise.", "definitions": "Energies are electronic ones, in eV, with no zero-point term. A binding energy, a top and a reaction energy count from the surface and the molecule apart, and are negative where they lie lower. A reaction's top is its highest saddle, or what stands in for one, and its products may lie higher still. Its barrier is that top above the whole molecule's bound state, as it's given. No barrier was searched between that state and the gas or a path's start, so the desorption barrier is taken as the binding's size. A reaction's values are those of the site where its path was followed, and its product may lie lower at another. A table of the fastest reaction's rates takes each method's own fastest at each temperature. A star marks what is bound to the surface, and ·H a molecule or ligand that has taken up a hydrogen.", "rates": {"about": "Rates are by transition-state theory, from each named method's energies on r²SCAN+rVV10's structures, with a value for each temperature. The spread is the range of the methods' logarithms. rev-vdW-DF2 and optB88-vdW are close kin, so their agreement shows little. Gases are ideal, with their translation, rigid rotation, symmetry number and spin. Calculated vibrations are r²SCAN+rVV10's harmonic ones, of the whole molecule and of the surface's light atoms that it engages. A small imaginary one counts as real, and any under 50 cm⁻¹ is raised to that. Estimated vibrations come from a rule of ours, which turns a gas's rigid motions into soft vibrations and is fitted to calculated ones, so their prefactors are only typical ones. On 919 calculated states, most of them outside that fit, it misses the free energy's thermal part by 12% on average (about 13-fold in a rate at 280 °C), and by far more with bulky ligands, so it's shifted to match a like calculated state where there is one. Every site is taken to cover 0.2 nm², to match the calculated one, to ignore its neighbours and to trap each molecule that strikes it while it's empty. Desorption follows from that by detailed balance. “At once” marks a constant over kT/h, about 10¹³ s⁻¹, where this theory fails and no spread is given. A reaction's rate is how fast an unreacted site is converted for good, if that were its only reaction. A product can fall back until its by-product leaves, or until a further step uses it up, which is assumed to take a second. Only the time that a site spends unreacted is counted, so a rate can exceed that step's. An H atom that splits off an arriving molecule on a metal is assumed not to return. The rate includes the wait for a molecule, so it can't exceed the collisions, and methods that all reach that limit may still differ on the barrier. Tunnelling, other conformers and a weakly bound molecule's free gliding are left out, so the spread isn't the whole error. These are single steps on an ideal face, and not rates of growth.", "celsius": [150, 250, 350], "pressures_Pa": {"precursor": 10}}, "surfaces": {"Cu(111)": {"is": "bare Cu(111)", "work_function_eV": {"r²SCAN+rVV10": 4.93}}, "hydroxylated Si₃N₄": {"is": "β-Si₃N₄(0001) with 6.0 OH and 6.0 NH per nm²", "note": "The crystal's own narrow channels run straight through the slab, to its held back. Its lowest empty level lies at its back.", "slab's_band_edges_from_the_vacuum_eV": {"r²SCAN+rVV10": {"highest_filled": -6.61, "lowest_empty": -1.92}, "HSE06-D3(BJ)": {"highest_filled": -7.25, "lowest_empty": -2.17}}}}, "precursor_on_the_clean_surfaces": {"Cu(111)": {"cell": "0.88 nm², 64 atoms before the gas, 4×4 k-points and 510 eV", "whole_molecule": {"held_by": "no bond or hydrogen bond, going by distances", "shortest_distances_Å": {"its H to the face's Cu": 1.99}, "bader_charge_of_the_bound_molecule_e": 0.03, "binding_energy_eV": {"r²SCAN+rVV10": -0.93, "rev-vdW-DF2": -0.69, "optB88-vdW": -0.87, "spread": "0.24 eV (26%)"}, "vibrations": "calculated", "desorption": {"log10_prefactor_per_second_at_250_C": 17.3, "log10_rate_constant_per_second": {"r²SCAN+rVV10": [7.1, 9.0, 10.4], "rev-vdW-DF2": [9.9, 11.3, 12.3], "optB88-vdW": [7.8, 9.7, 10.9], "spread": [2.8, 2.3, 1.9]}}}, "fastest_reaction_by_r²SCAN+rVV10_at_250_C": {"equation": "HfCp₂Me₂ → C₁₂H₁₅Hf* + H*, by C–H scission", "doubts": ["Some of these results are doubtful; see the notes after them."], "sort": "scission of one of its C–H bonds", "lengths_at_its_top_Å": {"C–H, parting": 1.7}, "bader_charge_of_the_gas's_atoms_at_its_end_e": -0.74, "barrier_eV": {"r²SCAN+rVV10": 1.18, "rev-vdW-DF2": 1.3, "optB88-vdW": 1.38, "spread": "0.20 eV (17%)"}, "top_eV": {"r²SCAN+rVV10": 0.25, "rev-vdW-DF2": 0.61, "optB88-vdW": 0.52, "spread": "0.36 eV (144%)"}, "reaction_energy_eV": {"r²SCAN+rVV10": -0.82, "rev-vdW-DF2": -0.26, "optB88-vdW": -0.34, "spread": "0.56 eV (68%)"}, "vibrations": "calculated", "log10_prefactor_per_second_at_250_C": 12.9, "notes_on_the_results": {"doubts": ["By r²SCAN+rVV10 at 250 °C its H could return within a second, so its rate holds only if that H is carried off.", "Its reaction energy is that of a lower form of the product, to which no way was calculated."]}}, "log10_rate_of_the_fastest_reaction_per_site_per_second": {"r²SCAN+rVV10": [-2.2, -1.9, -1.6], "rev-vdW-DF2": [-6.4, -5.3, -4.5], "optB88-vdW": [-5.3, -4.4, -3.8], "spread": [4.2, 3.4, 2.9]}, "other_reactions": [{"equation": "HfCp₂Me₂ → HfC₁₁H₁₃* + CH₃*", "doubts": ["Some of these results are doubtful; see the notes after them."], "r²SCAN+rVV10": {"top_eV": -0.33, "reaction_energy_eV": -0.92}, "notes_on_the_results": {"doubts": ["Its top is a constrained structure, and no saddle.", "At 250 °C its product mostly falls back.", "On its path the molecule comes near its periodic image, so the values include that contact."]}}, {"equation": "HfCp₂Me₂ → Hf(C₅H₅)₂Me* + Me*", "doubts": ["Its top is the highest structure on the lowest way through all that DFT's search calculated, and may be no true saddle.", "Some of these results are doubtful; see the notes after them."], "r²SCAN+rVV10": {"top_eV": -0.36, "reaction_energy_eV": -0.95}, "notes_on_the_results": {"doubts": ["At 250 °C its product mostly falls back.", "Its top has no imaginary vibration among the atoms that were moved, so it's very flat, or needs more of the face to move."]}}, {"equation": "HfCp₂Me₂ → Hf(C₅H₅)Me₂* + C₅H₅*", "doubts": ["Some of these results are doubtful; see the notes after them."], "r²SCAN+rVV10": {"top_eV": 0.23, "reaction_energy_eV": -0.96}, "notes_on_the_results": {"doubts": ["At 250 °C its product mostly falls back.", "On its path the molecule comes near its periodic image, so the values include that contact."]}}]}, "hydroxylated Si₃N₄": {"cell": "1.50 nm², 150 atoms before the gas, 1×1 k-points and 540 eV", "whole_molecule": {"held_by": "no bond or hydrogen bond, going by distances", "shortest_distances_Å": {"its C to the face's H": 2.15}, "bader_charge_of_the_bound_molecule_e": 0.06, "binding_energy_eV": {"r²SCAN+rVV10": -0.7, "rev-vdW-DF2": -0.58, "optB88-vdW": -0.8, "HSE06-D3(BJ)": -0.78, "ωB97M-V": -0.78, "spread": "0.22 eV (31%)"}, "vibrations": "calculated", "desorption": {"log10_prefactor_per_second_at_250_C": 17.6, "log10_rate_constant_per_second": {"r²SCAN+rVV10": [10.7, 12.1, 12.9], "rev-vdW-DF2": [12.1, "at once", "at once"], "optB88-vdW": [9.5, 11.1, 12.1], "HSE06-D3(BJ)": [9.8, 11.3, 12.3], "ωB97M-V": [9.8, 11.3, 12.3], "spread": [2.6, null, null]}}}, "fastest_reaction_by_r²SCAN+rVV10_at_250_C": {"equation": "O–H* + HfCp₂Me₂ → O–Hf(C₅H₅)₂Me* + CH₄", "sort": "exchange of its Me with the face's O–H", "lengths_at_its_top_Å": {"O–H, parting": 1.29, "Hf–C, parting": 2.38, "H–C, forming": 1.33, "Hf–O, forming": 3.31}, "barrier_eV": {"r²SCAN+rVV10": 0.45, "rev-vdW-DF2": 0.36, "optB88-vdW": 0.39, "HSE06-D3(BJ)": 0.46, "ωB97M-V": 0.62, "spread": "0.26 eV (58%)"}, "top_eV": {"r²SCAN+rVV10": -0.25, "rev-vdW-DF2": -0.22, "optB88-vdW": -0.41, "HSE06-D3(BJ)": -0.32, "ωB97M-V": -0.15, "spread": "0.26 eV (104%)"}, "reaction_energy_with_the_by_product_in_the_gas_eV": {"r²SCAN+rVV10": -2.44, "rev-vdW-DF2": -2.28, "optB88-vdW": -2.56, "HSE06-D3(BJ)": -2.53, "ωB97M-V": -2.55, "spread": "0.28 eV (11%)"}, "desorption_barrier_of_the_by_product_eV": {"r²SCAN+rVV10": 0.2, "rev-vdW-DF2": 0.16, "optB88-vdW": 0.25, "HSE06-D3(BJ)": 0.19, "ωB97M-V": 0.22, "spread": "0.09 eV (45%)"}, "vibrations": "calculated", "log10_prefactor_per_second_at_250_C": 12.0}, "log10_rate_of_the_fastest_reaction_per_site_per_second": {"r²SCAN+rVV10": [1.1, 0.5, 0.2], "rev-vdW-DF2": [0.7, 0.2, -0.1], "optB88-vdW": [3.0, 2.1, 1.5], "HSE06-D3(BJ)": [1.9, 1.2, 0.7], "ωB97M-V": [0.0, -0.4, -0.6], "spread": [3.0, 2.5, 2.1]}, "other_reactions": [{"equation": "O–H* + HfCp₂Me₂ → O–Hf(C₅H₅)Me₂* + CpH", "r²SCAN+rVV10": {"top_eV": 0.99, "reaction_energy_with_the_by_product_in_the_gas_eV": -0.32}}]}}, "comparison": {"about": "These are calculated steps on ideal slabs, and no forecast of whether or where a film grows, even where the methods agree. A rule that we built on such steps called 22 of 50 published cases of selective deposition rightly (44%), where always saying “no selectivity” gets 25. What follows comes from the same states as the rates above. The precursor's uptake is how often an empty site gains it for at least a second. Where the bound molecule stays that long, every collision is assumed to count, less any that a calculated saddle before that state turns back. Otherwise it's the collisions times the chance of its likeliest reaction that leaves its central atom there. It has a range where a product can fall back or carry that atom off, or where the whole molecule, if it ignored its neighbours, would fill most sites but leaves within a second, as the further step that uses that state up takes a second or no time. Where r²SCAN+rVV10 has a by-product leave within that second, its calculated exit is the further step, and gives no range.", "log10_of_the_precursor's_uptake_on_Cu(111)_over_that_on_hydroxylated Si₃N₄": {"r²SCAN+rVV10": ["-3.2 to 0.7", "-2.4 to 0.6", "-1.8 to 0.5"], "rev-vdW-DF2": ["-7.1 to -3.4", "-5.5 to -2.8", "-4.4 to -2.3"], "optB88-vdW": ["-8.3 to -4.4", "-6.5 to -3.6", "-5.2 to -3.0"], "spread": [5.1, 4.2, 3.5]}, "at_250_C": "By r²SCAN+rVV10, on Cu(111) the precursor is taken up by reacting (HfCp₂Me₂ → C₁₂H₁₅Hf* + H*, by C–H scission), at about 10^-2 s⁻¹, or at very roughly 10^1 s⁻¹ if the product of another path (HfCp₂Me₂ → Hf(C₅H₅)₂Me* + Me*), which can fall back, is used up at once. On Cu(111) that holds only if the H that it loses doesn't return, which is unlikely unless it reacts further, as the step is uphill in free energy even with that H gone as H₂. On hydroxylated Si₃N₄ the precursor is taken up by reacting (O–H* + HfCp₂Me₂ → O–Hf(C₅H₅)₂Me* + CH₄), at about 10^1 s⁻¹. Its calculated uptake is left undecided between the two by r²SCAN+rVV10, but at least tenfold faster on hydroxylated Si₃N₄ by rev-vdW-DF2 and optB88-vdW."}, "run_times": {"about": "Measured hours of all the calculations that this pair draws on, most of which other records share. A card is a GPU.", "programs": ["dft", "dft", "PET-MAD-S 1.6.0", "dft-python", "simple-dftd3 1.7"], "r²SCAN+rVV10": {"core_hours": 1374.37}, "rev-vdW-DF2": {"core_hours": 69.95}, "optB88-vdW": {"core_hours": 73.67}, "HSE06-D3(BJ)": {"core_hours": 23.91, "card_hours": 0.01}, "ωB97M-V": {"core_hours": 92.41, "card_hours": 0.01}, "searches, and other runs": {"core_hours": 618.09, "card_hours": 0.16}}}